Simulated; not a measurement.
{"property": "core-level binding energies and their shifts (XPS)", "surface": "bare monoclinic ZrO₂(-111)", "species": "CCTBA (dicobalt hexacarbonyl tert-butylacetylene), adsorbed whole. 3 of its O are each bonded to 1 Zr of the surface; 1 of its C is bonded to 1 O of the surface.", "structure_from": "r²SCAN+rVV10 in our DFT code relaxed it, after a search with a learned potential. It's the lowest structure found in which the adsorbate stays whole, but the search also met a lower product of a reaction. In that functional it lies at -1.84 eV from the clean slab and the free adsorbate.", "series": ["Core levels after adsorption of CCTBA on bare oxides, changing the oxide", "Core levels after adsorption of CCTBA on monoclinic ZrO₂(-111), changing how the surface is ended"], "slab": "The slab was cut from the bulk crystal, with 3 trilayers, of which the lowest is held. Its back is bare and relaxed. Here its cell has 78 O, 36 Zr, 12 C, 2 Co and 10 H in all, on 1.33 nm², which makes 0.75 of the added species per nm².", "definition": "A binding energy is the energy that takes one electron out of that atom's core shell, with the other electrons relaxed and the nuclei held, as in the main line of an X-ray photoelectron spectrum (XPS). It counts from the clean face's vacuum level, with the substrate's own lines held where they are on the clean face, as spectra are aligned in practice. A measured spectrum counts from the sample's Fermi level, and so lies several eV lower, so it's the distances between the lines here, the substrate's included, that compare with one. A shift is this line less the other, so that a positive one is a higher binding energy. Its initial-state part is the change in the depth of the shell's Kohn–Sham level without a hole, and its final-state part is the rest, which is negative where the hole is better screened. Satellites, multiplets and vibrations are left out.", "method": "Plane-wave PAW DFT in VASP 6.6.1, in r²SCAN, HSE06 and PBEsol, all on that one structure, with a cutoff of 450 eV, real-space projectors, Gaussian smearing of 0.05 eV, the Γ point, and the Coulomb kernel cut off across the vacuum. The PAW files are O, Zr_sv, C, Co and H. Each energy is the difference of two self-consistent total energies, with and without the hole (ΔSCF). The hole is spherical and has no spin, and the rest of the core is frozen. The runs have no spin. The electron leaves the slab. Our own classical correction turns the thin slab, with a hole in every cell, into a thick solid with one hole. It treats the hole as a charge in a layered dielectric (after Komsa and Pasquarello, Phys. Rev. Lett. 110, 095505, 2013), whose permittivity is the slab's own answer to a field in r²SCAN. With a hole the bands' fillings are held, with few or no empty bands, so VASP's warnings of too few bands and of their order are expected. The energy is minimised until a step gains under 3 meV, or for at most 16 steps (twice, if those still gain over 30), in PBEsol from the ground state's orbitals, and then in each other functional from the last one's. That aims at the state which grows out of the ground state, though where the hole pulls an empty level down, electrons can drift into it. Charges are Bader's, from critic2, and count the hole's own. They're only a rough guide to a shift, since a hole makes its atom's basin swell, and the border between two atoms of one element moves easily. So a species' gain of Bader electrons overstates what the hole draws from the slab, most of all where its atom is bonded to the surface. A bond here is a distance within about 0.4 Å of the sum of two covalent radii.", "scale": "The calculation gives only differences, so each functional is made to match one measured line of each element, which no shift depends on: Co 2p3/2 at 778.06 eV from the Fermi level in CoTe₂ (as given by Shelke et al., 2025), with HSE06 made to match r²SCAN on CoCp(CO)2 gas instead; O 1s at 539.9 eV in H2O gas (as given by Ozaki et al., 2016); C 1s at 290.84 eV in CH4 gas (as given by Wang and Chong, 2025); Zr 3d5/2 at 178.8 eV from the Fermi level in zirconium (as given by the X-Ray Data Booklet), with HSE06 made to match r²SCAN on ZrCl4 gas instead. ", "known_errors": "Our lab check was on OH, water and small molecules on oxides, half of them on TiO₂. r²SCAN missed 14 measured shifts between two lines of one element in one sample by 0.30 eV on average, or 11% of their mean size (HSE06 by 0.31 eV and PBEsol by 0.29 eV), and by 1.1 at most, and had the right sign in 14 of the 14 of 0.2 eV or more. It missed 4 distances between lines of unlike elements by 0.34 eV on average, or 0.16% (HSE06 by 0.26 eV and PBEsol by 0.53 eV), and by 0.5 at most. That met our own marks. It had no case like this one, with such a species on this sort of substrate, so these values' errors may be larger. A transition metal's own line in a compound is less sure: r²SCAN missed 6 measured shifts of Ti, Cr, Fe and Co between gases by 0.45 eV on average, or 18% (HSE06 by 0.30 eV). The scale of Co and Zr is set in a metallic crystal, and carries over to other materials less well. On such scales r²SCAN's binding energies of gases were off from measurements by -0.1 to +0.1 eV for Sn, -1.2 to -0.3 eV for Ti, -1.1 to -0.3 eV for Cr, +0.3 to +0.4 eV for Fe and +0.2 to +0.9 eV for Co (at most 0.3%), and no other element was tested. A distance between such a line and another element's has that error too, and shifts between like compounds should be surer. On the molecules by which we chose the PAW files, r²SCAN's shifts differed on average from those of all-electron PySCF, whose whole core relaxes, by 0.04 eV for Co (5%; 2 molecules; 0.17 eV in the final-state part alone), 0.03 eV for O (2%; 8 molecules; 0.05 eV in the final-state part alone), 0.05 eV for C (1%; 10 molecules; 0.03 eV in the final-state part alone) and 0.05 eV for Zr (2%; 4 molecules; 0.05 eV in the final-state part alone). In tests on a few insulators and semiconductors, a line moved by 0.03 eV on average and 0.16 at most with the holes twice as far apart, at the same coverage (21 holes, in PBEsol); by 0.03 eV on average and 0.10 at most with a thicker slab (9 holes, in PBEsol); by 0.01 eV on average and 0.08 at most with a finer k-mesh (15 holes, in PBEsol); by 0.03 eV on average and 0.13 at most with a cutoff of 600 eV and exact projectors (9 holes, in r²SCAN). Between our thin slabs of one compound, the distance of the substrate's own lines from each other varies by up to about 0.4 eV (0.7 in SrTiO₃). No shift of a surface species from a free molecule was checked against measurements, and such a one also has the error of the face's vacuum level. The lines are for this coverage, and include the field of the species in the other cells. In three PBEsol tests outside metals, a quarter of the coverage moved a line by 0.14 to 0.37 eV, or 14 to 27% of the species' change to the vacuum level. A line also depends on its structure: bonds 0.02 Å shorter moved one molecule's Hf 4f by 0.22 eV.", "not_calculated": "The lines of 1 further sort of atom in or beside the species.", "substrate": {"about": "Its own lines are of a hole on one atom near the clean slab's middle, which is only 4 Å under its outermost atoms, moved by their initial-state shifts to the mean of that element's atoms there.", "binding_energy_eV": {"Zr 3d5/2": {"r²SCAN": 186.73, "HSE06": 186.76, "PBEsol": 186.43}, "O 1s": {"r²SCAN": 535.15, "HSE06": 535.18, "PBEsol": 535.34}}, "standard_deviation_of_those_atoms'_levels_in_r²SCAN_eV": {"Zr": 0.09, "O": 0.29}, "electronic_permittivity_in_the_slab's_middle_in_r²SCAN": 4.9, "change_of_the_vacuum_level_from_the_clean_face's_in_r²SCAN_eV": 0.08}, "lines": [{"line": "Co 2p3/2", "atom": "Co1", "which_is": "Co in CCTBA, bonded to 5 C and Co", "atoms_like_it_with_itself": 2, "bond_lengths_ang": {"C": [1.72, 1.77, 1.91, 1.92, 1.93], "Co": [2.47]}, "height_over_the_clean_face's_outermost_heavy_atom_ang": 2.7, "binding_energy_eV": {"r²SCAN": 785.49, "HSE06": 785.48, "PBEsol": 785.36}, "shifts": [{"from": "free CCTBA's Co bonded to 5 C and Co", "eV": {"r²SCAN": -1.38, "HSE06": -1.18, "PBEsol": -1.5}, "initial-state_part_in_r²SCAN_eV": -0.49, "final-state_part_in_r²SCAN_eV": -0.89}], "in_r²SCAN": {"bader_charge_without_and_with_the_hole_e": [0.6, 0.41], "species'_gain_of_bader_electrons_with_the_hole": 0.16, "range_of_the_like_atoms'_initial-state_shifts_from_this_one_eV": [0.0, 0.2], "correction_for_the_hole's_images_already_included_eV": 2.86}}, {"line": "O 1s", "atom": "O2", "which_is": "O in CCTBA, bonded to C, and to Zr of the surface", "atoms_like_it_with_itself": 1, "bond_lengths_ang": {"C": [1.27], "surface Zr": [2.22]}, "height_over_the_clean_face's_outermost_heavy_atom_ang": 1.3, "binding_energy_eV": {"r²SCAN": 536.22, "HSE06": 536.21, "PBEsol": 536.31}, "shifts": [{"from": "the substrate's own line", "eV": {"r²SCAN": 1.07, "HSE06": 1.03, "PBEsol": 0.97}, "initial-state_part_in_r²SCAN_eV": 0.42, "final-state_part_in_r²SCAN_eV": 0.65}, {"from": "free CCTBA's O bonded to C", "eV": {"r²SCAN": -3.3, "HSE06": -3.3, "PBEsol": -3.24}, "initial-state_part_in_r²SCAN_eV": -2.03, "final-state_part_in_r²SCAN_eV": -1.27}], "in_r²SCAN": {"bader_charge_without_and_with_the_hole_e": [-1.24, -0.74], "species'_gain_of_bader_electrons_with_the_hole": 0.26, "correction_for_the_hole's_images_already_included_eV": 2.7}}, {"line": "O 1s", "atom": "O3", "which_is": "O in CCTBA, bonded to C, and to Zr of the surface", "atoms_like_it_with_itself": 2, "bond_lengths_ang": {"C": [1.16], "surface Zr": [2.49]}, "height_over_the_clean_face's_outermost_heavy_atom_ang": 1.3, "binding_energy_eV": {"r²SCAN": 538.3, "HSE06": 538.21, "PBEsol": 538.31}, "shifts": [{"from": "the substrate's own line", "eV": {"r²SCAN": 3.15, "HSE06": 3.03, "PBEsol": 2.97}, "initial-state_part_in_r²SCAN_eV": 2.43, "final-state_part_in_r²SCAN_eV": 0.72}, {"from": "free CCTBA's O bonded to C", "eV": {"r²SCAN": -1.22, "HSE06": -1.3, "PBEsol": -1.23}, "initial-state_part_in_r²SCAN_eV": -0.03, "final-state_part_in_r²SCAN_eV": -1.19}], "in_r²SCAN": {"bader_charge_without_and_with_the_hole_e": [-1.23, -0.75], "species'_gain_of_bader_electrons_with_the_hole": 0.13, "range_of_the_like_atoms'_initial-state_shifts_from_this_one_eV": [0.0, 0.13], "correction_for_the_hole's_images_already_included_eV": 2.8}}, {"line": "C 1s", "atom": "C4", "which_is": "C in CCTBA, bonded to O and Co, and to O of the surface", "atoms_like_it_with_itself": 1, "bond_lengths_ang": {"O": [1.27], "Co": [1.92], "surface O": [1.32]}, "height_over_the_clean_face's_outermost_heavy_atom_ang": 1.3, "doubt": "Its energy was slow to settle, probably as electrons drifted into a level that the hole pulls down. So every functional's value may include some or all of that transfer, and a measured line may be split, or lie higher. ", "binding_energy_eV": {"r²SCAN": 292.05, "HSE06": 292.35, "PBEsol": 292.04}, "shifts": [{"from": "free CCTBA's C bonded to O and Co (the mean of 6 such atoms, at 293.23 eV in r²SCAN, which lie from 293.15 to 293.38)", "eV": {"r²SCAN": -1.18, "HSE06": -1.23, "PBEsol": -1.2}, "initial-state_part_in_r²SCAN_eV": 0.17, "final-state_part_in_r²SCAN_eV": -1.35}], "in_r²SCAN": {"bader_charge_without_and_with_the_hole_e": [1.33, 0.46], "species'_gain_of_bader_electrons_with_the_hole": 0.71, "correction_for_the_hole's_images_already_included_eV": 2.74}}, {"line": "O 1s", "atom": "O5", "which_is": "O in CCTBA, bonded to C", "atoms_like_it_with_itself": 3, "bond_lengths_ang": {"C": [1.16]}, "height_over_the_clean_face's_outermost_heavy_atom_ang": 1.7, "binding_energy_eV": {"r²SCAN": 538.08, "HSE06": 538.18, "PBEsol": 538.02}, "shifts": [{"from": "the substrate's own line", "eV": {"r²SCAN": 2.93, "HSE06": 3.0, "PBEsol": 2.68}, "initial-state_part_in_r²SCAN_eV": 2.17, "final-state_part_in_r²SCAN_eV": 0.76}, {"from": "free CCTBA's O bonded to C", "eV": {"r²SCAN": -1.44, "HSE06": -1.33, "PBEsol": -1.52}, "initial-state_part_in_r²SCAN_eV": -0.28, "final-state_part_in_r²SCAN_eV": -1.16}], "in_r²SCAN": {"bader_charge_without_and_with_the_hole_e": [-1.21, -0.73], "species'_gain_of_bader_electrons_with_the_hole": 0.14, "range_of_the_like_atoms'_initial-state_shifts_from_this_one_eV": [-0.18, 0.05], "correction_for_the_hole's_images_already_included_eV": 2.82}}, {"line": "C 1s", "atom": "C6", "which_is": "C in CCTBA, bonded to O and Co", "atoms_like_it_with_itself": 5, "bond_lengths_ang": {"O": [1.14], "Co": [1.76]}, "height_over_the_clean_face's_outermost_heavy_atom_ang": 4.2, "doubt": "Its energy was slow to settle, probably as electrons drifted into a level that the hole pulls down. So every functional's value may include some or all of that transfer, and a measured line may be split, or lie higher. ", "binding_energy_eV": {"r²SCAN": 292.03, "HSE06": 292.38, "PBEsol": 292.03}, "shifts": [{"from": "free CCTBA's C bonded to O and Co (the mean of 6 such atoms, at 293.23 eV in r²SCAN, which lie from 293.15 to 293.38)", "eV": {"r²SCAN": -1.2, "HSE06": -1.2, "PBEsol": -1.22}, "initial-state_part_in_r²SCAN_eV": -0.2, "final-state_part_in_r²SCAN_eV": -1.0}], "in_r²SCAN": {"bader_charge_without_and_with_the_hole_e": [1.01, 0.45], "species'_gain_of_bader_electrons_with_the_hole": 0.14, "range_of_the_like_atoms'_initial-state_shifts_from_this_one_eV": [-0.14, 0.35], "correction_for_the_hole's_images_already_included_eV": 2.91}}, {"line": "C 1s", "atom": "C7", "which_is": "C in CCTBA, bonded to 2 C and 2 Co", "atoms_like_it_with_itself": 1, "bond_lengths_ang": {"C": [1.34, 1.5], "Co": [1.93, 2.03]}, "height_over_the_clean_face's_outermost_heavy_atom_ang": 4.1, "binding_energy_eV": {"r²SCAN": 288.99, "HSE06": 289.0, "PBEsol": 289.18}, "shifts": [{"from": "free CCTBA's C bonded to 2 C and 2 Co", "eV": {"r²SCAN": -1.34, "HSE06": -1.28, "PBEsol": -1.38}, "initial-state_part_in_r²SCAN_eV": -0.43, "final-state_part_in_r²SCAN_eV": -0.91}], "in_r²SCAN": {"bader_charge_without_and_with_the_hole_e": [-0.34, -1.19], "species'_gain_of_bader_electrons_with_the_hole": 0.15, "correction_for_the_hole's_images_already_included_eV": 2.91}}, {"line": "C 1s", "atom": "C8", "which_is": "C in CCTBA, bonded to H, C and 2 Co", "atoms_like_it_with_itself": 1, "bond_lengths_ang": {"H": [1.08], "C": [1.34], "Co": [1.91, 2.02]}, "height_over_the_clean_face's_outermost_heavy_atom_ang": 4.4, "binding_energy_eV": {"r²SCAN": 288.69, "HSE06": 288.69, "PBEsol": 288.84}, "shifts": [{"from": "free CCTBA's C bonded to H, C and 2 Co", "eV": {"r²SCAN": -1.49, "HSE06": -1.42, "PBEsol": -1.54}, "initial-state_part_in_r²SCAN_eV": -0.52, "final-state_part_in_r²SCAN_eV": -0.97}], "in_r²SCAN": {"bader_charge_without_and_with_the_hole_e": [-0.24, -1.24], "species'_gain_of_bader_electrons_with_the_hole": 0.16, "correction_for_the_hole's_images_already_included_eV": 2.91}}, {"line": "C 1s", "atom": "C9", "which_is": "C in CCTBA, bonded to 3 H and C", "atoms_like_it_with_itself": 3, "bond_lengths_ang": {"H": [1.09, 1.09, 1.09], "C": [1.54]}, "height_over_the_clean_face's_outermost_heavy_atom_ang": 5.1, "binding_energy_eV": {"r²SCAN": 289.35, "HSE06": 289.34, "PBEsol": 289.34}, "shifts": [{"from": "free CCTBA's C bonded to 3 H and C", "eV": {"r²SCAN": -1.12, "HSE06": -1.09, "PBEsol": -1.15}, "initial-state_part_in_r²SCAN_eV": -0.39, "final-state_part_in_r²SCAN_eV": -0.73}], "in_r²SCAN": {"bader_charge_without_and_with_the_hole_e": [0.07, -1.06], "species'_gain_of_bader_electrons_with_the_hole": 0.13, "range_of_the_like_atoms'_initial-state_shifts_from_this_one_eV": [-0.18, 0.03], "correction_for_the_hole's_images_already_included_eV": 3.11}}, {"line": "Zr 3d5/2", "atom": "Zr10", "which_is": "surface Zr bonded to 6 O, and to O of the species", "atoms_like_it_with_itself": 3, "bond_lengths_ang": {"O": [2.09, 2.13, 2.13, 2.13, 2.15, 2.16], "species O": [2.44]}, "height_over_the_clean_face's_outermost_heavy_atom_ang": -1.4, "doubt": "Its energy was slow to settle, probably as electrons drifted into a level that the hole pulls down. So every functional's value may include some or all of that transfer, and a measured line may be split, or lie higher. ", "binding_energy_eV": {"r²SCAN": 186.78, "HSE06": 186.84, "PBEsol": 186.47}, "shifts": [{"from": "the substrate's own line", "eV": {"r²SCAN": 0.05, "HSE06": 0.08, "PBEsol": 0.04}, "initial-state_part_in_r²SCAN_eV": 0.05, "final-state_part_in_r²SCAN_eV": 0.0}], "in_r²SCAN": {"bader_charge_without_and_with_the_hole_e": [2.65, 2.69], "correction_for_the_hole's_images_already_included_eV": 2.46}}, {"line": "O 1s", "atom": "O11", "which_is": "surface O bonded to 2 Zr, and to C of the species", "atoms_like_it_with_itself": 1, "bond_lengths_ang": {"Zr": [2.13, 2.3], "species C": [1.32]}, "height_over_the_clean_face's_outermost_heavy_atom_ang": 0.0, "binding_energy_eV": {"r²SCAN": 536.41, "HSE06": 536.4, "PBEsol": 536.51}, "shifts": [{"from": "the substrate's own line", "eV": {"r²SCAN": 1.26, "HSE06": 1.22, "PBEsol": 1.17}, "initial-state_part_in_r²SCAN_eV": 0.71, "final-state_part_in_r²SCAN_eV": 0.55}], "in_r²SCAN": {"bader_charge_without_and_with_the_hole_e": [-1.3, -0.79], "correction_for_the_hole's_images_already_included_eV": 2.63}}], "agreement_of_the_functionals": {"shifts_whose_sign_they_agree_on": 13, "shifts_whose_sign_they_disagree_on": 0, "other_shifts_within_0.1_eV_of_zero_in_one_or_more": 1, "their_mean_span": "0.12 eV, or 8% of the shifts' mean size"}, "clean_face's_top_atoms'_binding_energies_in_r²SCAN_eV": ["O bonded to 2 Zr, 0.0 Å deep: 534.21", "Zr bonded to 6 O, 1.4 Å deep: 186.75", "O bonded to 3 Zr, 0.4 Å deep: 534.88", "Zr bonded to 7 O, 1.4 Å deep: 186.50", "O bonded to 4 Zr, 2.1 Å deep: 535.05", "O bonded to 3 Zr, 0.9 Å deep: 534.73", "O bonded to 3 Zr, 2.5 Å deep: 534.99"], "structure": {"about": "In Å, with z along the outward normal. The atoms with lines are numbered, and the rest of the species and the slab's nearest atoms follow.", "cell_ang": [[11.97, 0.0, 0.0], [-4.981, 11.115, 0.0], [0.0, 0.0, 26.0]], "atoms": ["Co1 0.00 0.00 0.00", "O2 -2.17 1.24 -1.45", "O3 3.66 1.03 -1.40", "C4 -1.04 0.66 -1.47", "O5 1.83 -2.04 -1.01", "C6 2.36 2.95 1.48", "C7 -0.14 1.38 1.35", "C8 0.87 0.54 1.62", "C9 -2.38 1.30 2.35", "Zr10 0.83 3.58 -4.13", "O11 -0.59 0.53 -2.71", "C -0.60 2.75 3.35", "C -1.18 2.21 2.04", "C -1.66 3.38 1.17", "Co 1.52 1.93 0.31", "C 0.84 3.02 -0.84", "O 0.50 3.73 -1.71", "C 2.83 1.29 -0.63", "O 2.95 3.61 2.20", "C -1.31 -1.04 0.42", "O -2.18 -1.76 0.64", "C 1.10 -1.22 -0.66", "H -1.35 3.34 3.87", "H 0.26 3.40 3.16", "H -0.28 1.94 4.00", "H -2.08 0.42 2.92", "H -3.12 1.86 2.93", "H -2.86 0.97 1.42", "H -0.85 4.09 1.00", "H -2.01 3.02 0.20", "H -2.48 3.90 1.66", "H 1.44 0.12 2.44", "O -1.15 2.99 -3.85", "O 2.04 5.16 -4.88", "O 1.26 1.57 -4.69", "Zr 0.35 -0.45 -4.35", "O 2.77 3.17 -3.36", "O -0.33 5.37 -3.93", "O 0.46 3.51 -6.26", "Zr -2.49 1.43 -3.64", "Zr 3.34 1.12 -3.87", "O -1.45 0.48 -5.18", "O -0.92 -2.00 -3.80", "O 2.13 -0.47 -3.31", "O -3.58 -0.56 -3.32", "Zr -1.70 8.75 -3.59", "O -0.39 10.44 -3.67", "O -3.56 3.30 -3.22", "O 5.37 1.67 -3.95", "O -2.93 6.87 -3.32", "Zr 1.63 1.68 -6.79", "Zr -2.34 4.82 -3.94", "Zr 1.77 5.13 -7.04", "Zr 0.91 7.05 -4.19", "Zr 3.93 5.08 -3.66", "O 2.90 3.26 -6.97"]}, "run_times": ["the ground state of a slab in VASP, in PBEsol and then r²SCAN and then HSE06, with its answer to a field (138 atoms): 3,863 s on 16 vCPUs (AMD EPYC).", "a core hole of a slab in VASP, in PBEsol and then r²SCAN and then HSE06, 11 runs (138 atoms): 2,176 to 4,120 s each on 16 vCPUs (AMD EPYC, Intel Xeon)."]}